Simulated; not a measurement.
{"formula": "HgSe", "space_group": "F-43m", "property": "the band gap in LAK, TASK, mTASK or HLE17, semilocal stand-ins for a hybrid", "method": {"name": "a meta-GGA made for gaps, starting from the crystal as relaxed in r²SCAN+rVV10", "program": "VASP 6.6.1", "settings": {"functional": "LAK"}, "run_in": "LAK", "in_general": "Each meta-GGA is self-consistent on the ground state's structure and magnetic order, without spin–orbit coupling. In our tests against measured gaps, mean errors for s–p semiconductors and wide-gap insulators were: TASK +0.1 and −0.5 eV, mTASK +0.4 and +0.5, LAK −0.2 and −2.4, HLE17 −0.3 and −1.7, and r²SCAN −0.6 and −2.5. All were low for oxides with empty d shells, and TASK averaged −0.7 in oxides and fluorides. VASP gives the levels, and our own scripts find the band edges. Any check in GPAW calls Libxc through a wrapper of our own for LAK and HLE17, and makes some of its PAW files afresh."}, "structure": {"cell": {"a": 6.144}, "sites": [["Hg", "4a", 0, 0, 0], ["Se", "4c", 0.25, 0.25, 0.25]], "relaxed_in": "r²SCAN+rVV10", "starting_structure": "a measured one from the Crystallography Open Database"}, "values": {"band_gap_in_LAK_in_eV": 0, "excess_of_the_least_direct_gap_over_the_band_gap_in_LAK_in_eV": null}, "notes_on_the_results": {"notes": ["Band gap in LAK, by VASP, on the structure that r²SCAN+rVV10 gave: none, or under 0.05 eV, as the valence and conduction bands touch or nearly do. Both edges are at Γ. The bands cross or nearly do, for instance at Γ.", "Band gap in r²SCAN+rVV10 itself, by our DFT code in the ground state: none, or under 0.05 eV, as the valence and conduction bands touch or nearly do. Both edges are at Γ. The bands cross or nearly do, for instance at Γ."]}, "run_times": {"this_calculation": ["VASP, LAK ground state and band-edge search (2 atoms, 7×7×7 k-mesh): 92 s on 16 vCPUs (AMD EPYC)."]}}